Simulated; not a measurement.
{"formula": "Y12Cu5In", "space_group": "Immm", "property": "plasma frequency and Fermi velocity", "method": {"name": "r²SCAN", "program": "The DFT code and BoltzTraP2 26.3.1", "known_error": "In our tests on 28 metals, its plasma frequencies missed the measured ones by 13% in the median and were mostly too high, most of all in the magnets Fe and FeSn, at 1.7 and 2.6 times the measured."}, "notes": ["BoltzTraP2 interpolated the bands from 1530 irreducible k-points. The sums over the Fermi surface are at 300 K, without spin–orbit coupling. The plasma frequency is Drude's, unscreened. All electrons are taken to have one mean free path λ, which isn't calculated. Correlations that make electrons heavier are left out."], "structure": {"cell": {"a": 9.519, "b": 9.749, "c": 10.082}, "sites": [["Y", "8l", 0, 0.1917, 0.2235], ["Y", "8m", 0.3024, 0, 0.3225], ["Y", "8n", 0.2859, 0.1806, 0], ["Cu", "2a", 0, 0, 0], ["Cu", "4g", 0, 0.3623, 0], ["Cu", "4j", 0.5, 0, 0.1212], ["In", "2c", 0.5, 0.5, 0]], "relaxed_in": "r²SCAN", "starting_structure": "a calculated one from the Alexandria database"}, "values": {"plasma_frequency_eV": 1.5, "rms_fermi_velocity_1e5_m_per_s": 1.71, "resistivity_times_mean_free_path_1e-16_ohm_m2": 40.7, "lowest_plasma_frequency_eV": 1.25, "highest_plasma_frequency_eV": 1.72, "resistivity_times_mean_free_path_along_best_axis_1e-16_ohm_m2": 31.2, "resistivity_times_mean_free_path_along_worst_axis_1e-16_ohm_m2": 54.0}, "ground_state": {"method": "r²SCAN", "program": "dft", "energy_above_hull_meV_per_atom": 10, "magnetic_order": "none"}, "notes_on_the_results": {"notes": ["The plasma frequency is 1.72 eV along c, 1.48 along a and 1.25 along b, with a root mean square of 1.50. On their own k-mesh, these sums have 0.76 states per eV and atom at the Fermi level.", "The resistivity times λ is 31.2 × 10⁻¹⁶ Ω m² along c, 43.2 along a and 54.0 along b, with a harmonic mean of 40.7."]}, "run_times": {"this_property": ["r²SCAN single point with band energies, 10 runs (18 atoms, 96 k-points): from 16 s (bands at 38 k-points) to 95 s (bands at 765 k-points) on 16 vCPUs (AMD EPYC), summing to 9.2 min.", "BoltzTraP2, band interpolation and Boltzmann transport, 5 runs (18 atoms): from 4 s (10 bands, 38 irreducible k-points) to 17 s (11 bands, 1,530 irreducible k-points) on 4 vCPUs (AMD EPYC), summing to 35 s.", "Together these used 2.5 vCPU-hours."]}}